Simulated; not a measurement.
{"formula": "NdTa3O9", "space_group": "P2_1/m", "property": "effective masses", "method": {"name": "r²SCAN without spin–orbit coupling or phonons, as the bare bands' conductivity masses, averaged over each edge's carriers at 300 K", "program": "Our DFT code and BoltzTraP2 26.3.1"}, "notes": ["A carrier's mass is the harmonic mean over directions.", "The distance to the next band is the least at one k-point, among the states within 0.1 eV of the edge.", "Spin–orbit coupling on its heavy atoms can change the masses markedly.", "Real 4f levels, which are left out, can lie within the gap, and then take the place of a band edge.", "Coordinates of k are in the reciprocal axes of the conventional cell.", "The remaining notes are on the crystal's structure and ground state.", "Nd is calculated as trivalent, with its 4f electrons held in the core, so their moment and levels are left out. Its PAW file is pslibrary's, regenerated with an added f projector that was set by agreement with VASP.", "The gap in r²SCAN is usually too narrow, but the 4f levels that are left out, above all Pr's and Tb's, can really lie inside a wide gap, and make the real one narrower still.", "The ground state's values with spin–orbit coupling are our DFT code's without it, plus the changes that VASP finds in r²SCAN, since our DFT code can't add it with our PAW files that hold 4f electrons in the core."], "caution": "Some of these results are doubtful; see the notes after them.", "structure": {"cell": {"a": 5.404, "b": 7.546, "c": 8.217, "beta": 92.43}, "sites": [["Nd", "2e", 0.0333, 0.25, 0.4341], ["Ta", "2a", 0, 0, 0], ["Ta", "4f", 0.4739, 0.0073, 0.6992], ["O", "2e", 0.0866, 0.25, 0.9842], ["O", "2e", 0.3523, 0.25, 0.6608], ["O", "2e", 0.441, 0.25, 0.3116], ["O", "4f", 0.1544, 0.5558, 0.7869], ["O", "4f", 0.2662, 0.5377, 0.467], ["O", "4f", 0.3179, 0.5495, 0.1217]], "relaxed_in": "r²SCAN", "starting_structure": "a measured one from the Crystallography Open Database"}, "values": {"electron_mass_mₑ": 0.97, "electron_masses_by_direction_mₑ": {"along b": 0.6, "at 10° from [10−1]": 0.98, "at 23° from the normal to the bc plane": 2.4}, "electron_density_of_states_mass_mₑ": 1.1, "effective_density_of_conduction_states_at_300_K_per_cm3": 2.9e+19, "conduction_bottom_at": "zone-boundary point k = (0, 0, 0.5)", "distance_to_the_next_conduction_band_eV": 0.15, "hole_mass_mₑ": 3.8, "hole_masses_by_direction_mₑ": {"along b": 2.3, "at 5° from [101]": 3.4, "at 27° from a": 19}, "hole_density_of_states_mass_mₑ": 11, "effective_density_of_valence_states_at_300_K_per_cm3": 8.6e+20, "valence_top_at": "near k = (0.16, 0.35, −0.15)", "distance_to_the_next_valence_band_eV": 0.0}, "ground_state": {"method": "r²SCAN", "program": "our DFT code", "energy_above_hull_meV_per_atom": 0, "magnetic_order_without_4f_moments": "none"}, "notes_on_the_results": {"notes": ["The remaining notes are on the crystal's structure and ground state.", "Learned potentials relaxed some other structures of this formula and put them higher, and DFT didn't calculate them, so one may still be lower."], "on_the_method": {"known_error": "We have no test on bands as narrow as its holes', whose masses depend strongly on the functional, and whose real carriers often hop as small polarons."}}, "run_times": {"this_property": ["Our DFT code, r²SCAN single point with band energies, 6 runs (26 atoms, 24 k-points): from 10 s (bands at 53 k-points) to 40 s (bands at 320 k-points) on 16 vCPUs (AMD EPYC), summing to 2.5 min.", "Our DFT code, r²SCAN single point with band energies (26 atoms, 24 k-points, bands at 1 k-point): 13 s on 4 vCPUs (AMD EPYC).", "BoltzTraP2, band interpolation and Boltzmann transport (26 atoms, 10 bands, 798 irreducible k-points): 31 s on 4 vCPUs (AMD EPYC).", "Together these used 42 vCPU-minutes."]}}